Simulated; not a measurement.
{"formula": "EuPaIr2", "space_group": "Pmmn", "property": "Bader charges", "method": {"name": "r²SCAN, with Bader's analysis of the density", "program": "our DFT code", "known_error": "In our tests on over 100 crystals, our DFT code's and VASP's mean charges of an element differed by 0.01 e in the median, and by about 0.3 e at most, in perchlorates, where our DFT code's match a calculation with all the electrons."}, "notes": ["A Bader charge is not an oxidation state: in a salt it's usually smaller, and in an alloy it also counts how the atoms share the space.", "Our own script averages the atoms' charges, and gives any maximum of the density on a bond between two like atoms of a non-metal or metalloid to those atoms.", "Electrons between the atoms, as in an electride, count as an atom's unless the density has a maximum there.", "The values leave out spin–orbit coupling.", "The remaining notes are on the crystal's structure and ground state.", "Few compounds of Pa have been made, so a missing competing phase is likelier than usual.", "r²SCAN puts Eu's filled 4f levels too high, which narrows the gap of a compound of divalent Eu or closes it, and its volume can be 5% too small. It also binds trivalent Eu too weakly, by about 0.6 eV for each Eu atom beyond its usual error, in our test against measurement.", "DFT can miss strong correlation in the 5f bands of protactinium, so the real states at the Fermi level may be quite different.", "r²SCAN can choose the wrong magnetic order in a metal."], "caution": "The crystal's structure or ground state is in some doubt; see the notes after the results.", "values": {"mean_charges_e": {"Eu": 1.24, "Pa": 1.64, "Ir": -1.44}, "mean_basin_volumes_Å3": {"Eu": 20.5, "Pa": 20.6, "Ir": 26.7}}, "structure": {"origin_choice": 2, "cell": {"a": 4.3, "b": 5.674, "c": 7.732}, "sites": [["Eu", "2a", 0.25, 0.25, 0.0763], ["Pa", "2b", 0.25, 0.75, 0.4179], ["Ir", "4e", 0.25, 0.0002, 0.7199]], "relaxed_in": "r²SCAN", "starting_structure": "a guess, made by putting other elements into another crystal's structure, and relaxing or resizing it with learned potentials"}, "ground_state": {"method": "r²SCAN", "program": "our DFT code", "energy_above_hull_meV_per_atom": 0, "magnetic_order": "antiferromagnetic", "kind_of_order_is_decided_in_this_method": false}, "notes_on_the_results": {"notes": ["The remaining notes are on the crystal's structure and ground state.", "The magnetic order is undecided, since the lowest states are too close to rank with confidence.", "Spin–orbit coupling takes the ground state's density of states at the Fermi level from 0.87 to 1.06 per eV per atom. So large a change may come from a sharp peak, and is then unreliable."]}, "run_times": {"this_property": ["Our DFT code, r²SCAN single point with Bader charges (16 atoms, 252 k-points, spin-polarised): 2.2 min on 16 vCPUs (Intel Xeon)."]}}